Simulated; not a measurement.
{"formula": "LiPt", "space_group": "P-6m2", "property": "optical response and colour of a metal", "method": {"name": "r²SCAN", "program": "dft", "known_error": "In our tests on 21 metals, its reflectance near 633 nm missed the measured one by 4 percentage points in the median, but by 19 to 28 in copper, TiN and AuAl₂, and in an earlier test by 38 in VN."}, "notes": ["The spectrum is that of independent particles, without local fields or spin–orbit coupling. The free electrons' damping isn't calculated, but taken as 0.1 eV. The transitions between bands are smeared by 0.1 eV, and their lifetimes, which would smooth peaks and dips, are left out.", "The lowest plasmon is taken as the first energy at which ε₁ rises through zero with an ε₂ under 2, or under 5 if that zero is sharp. The strongest peak of energy loss can lie far higher. Over 8 eV ε₁ often grazes zero, so the plasmon can be many eV wide, and another zero could have counted. Its energy hasn't been tested against measurement."], "values": {"unscreened_plasma_energy_of_free_electrons_eV": 7.03, "least_unscreened_plasma_energy_over_polarisations_eV": 3.46, "polarisation_of_plasmon_and_onset": "across c", "lowest_plasmon_eV": 10.75, "interband_onset_eV": null, "reflectance_percent": {"450 nm": 53, "550 nm": 58, "633 nm": 60, "650 nm": 60}, "permittivity_at_633_nm": {"ε1": -8.1, "ε2": 7.2}, "interband_ε2": {"0.5 eV": 26, "0.75 eV": 22, "1 eV": 15, "1.25 eV": 11, "1.5 eV": 9.2, "2 eV": 6.3, "3 eV": 4.5, "5 eV": 6.3}, "plasmonic_quality_−ε1/ε2_at_633_nm": 1.1, "colour_CIELAB": {"L*": 81, "a*": 0, "b*": 5, "C*": 5}, "sunlight_absorbed_by_an_opaque_piece_percent": 37, "daylight_through_a_10_nm_film_percent": 41, "width_of_hyperbolic_range_eV": 1.56, "absorption_of_a_small_sphere_in_water_um2_per_um3": {"400 to 700 nm": 18, "700 to 1350 nm": 4.3}, "mean_interband_ε2_from_800_to_2500_nm": 16}, "structure": {"cell": {"a": 2.74, "c": 4.181}, "sites": [["Li", "1a", 0, 0, 0], ["Pt", "1d", "1/3", "2/3", 0.5]], "relaxed_in": "r²SCAN", "starting_structure": "a measured one from the Crystallography Open Database"}, "ground_state": {"method": "r²SCAN", "program": "dft", "energy_above_hull_meV_per_atom": 0, "magnetic_order": "none"}, "notes_on_the_results": {"notes": ["A reflectance is a flat surface's at normal incidence, and the colour is that of its mirror reflection in daylight. They and ε are means over polarisations. The film is free-standing, and the sunlight is AM1.5G. The sphere is far smaller than the wavelength, and a value for a range is a mean over photon energy.", "The crystal is so anisotropic that the film is calculated from the whole tensor of ε, and not from its mean. The film's value is the daylight that passes through flat grains which are much wider than the wavelength, averaged over all their orientations, for unpolarised light that falls face on. A single crystal 10 nm thick would pass 25 to 54%, depending on its orientation. A film whose grains are far smaller than its thickness would pass 41%, by Bruggeman's effective medium. We haven't tested either model of the grains against a measured film, and grains of a size between them can give a value outside both.", "The free electrons' plasma energy is 7.03 eV (8.3 across c and 3.5 along c). The plasmon is given for light polarised across c, where the crystal conducts best. That polarisation's ε₁ first rises through zero at 8.68 eV, but with an ε₂ of 2.8 that is too damped to count as a plasmon. With such a loss a zero counts only if its width is under a fifth of its energy, and this one's width is more than that energy. The lowest zero that is sharp, or has little loss, is the plasmon at 10.75 eV.", "Up to 8 eV, the mean ε₂ of the transitions between bands has local peaks of 26 at 0.6 eV and 11 at 3.6 eV. For light polarised across c, the ε₂ of the transitions between bands is already over 1 at 0.3 eV, the lowest energy that is looked at, so no onset is given. A clear window, in which it stays under 1 just above the plasmon, is looked for only where the plasmon lies under 5 eV.", "At 633 nm, by axis, ε is −16 + 10i across c and 8.0 + 1.3i along c. Depending on the polarisation, it reflects 79% across c and 23% along c, a contrast of 55 points by the unrounded values.", "Between 0.5 and 5 eV, a small sphere of it in water absorbs with its most prominent peak at 0.91 eV, where its cross-section for each volume is 14 μm² per μm³ and ε is −3.4 + 2.3i for the polarisation that absorbs most. By 5 eV that cross-section has risen further, to 71. The sphere's plasmon needs ε₁ near −3.5 and a small ε₂.", "From 1.19 eV to 2.75 eV the crystal is hyperbolic: ε₁ is negative for one polarisation and positive for another, and in both larger in size than ε₂. The loss matters least at 1.34 eV, where ε is −35 + 17i across c and 3.7 + 1.8i along c. Its lower end is set by the positive ε₁, and just beyond it ε is 1.9 + 2.0i along c. Its upper end is set by the negative ε₁, and just beyond it ε is −6.4 + 6.4i across c."]}, "run_times": {"this_property": ["r²SCAN single point with independent-particle optics (2 atoms, 2,816 k-points, 15 empty bands): 4.4 min on 4 vCPUs (AMD EPYC)."]}}